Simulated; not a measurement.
{"formula": "PuPt2In7", "space_group": "I4/mmm", "property": "a calculation that gave no result", "of": {"calculation": "a slab", "settings": {"faces": 3, "most_electrons": 2100, "hybrid_electrons": 1200, "states": true, "thickness": 12, "hybrid": false}, "face": "(1 0 3)", "cut": "2 of 2"}, "method": {"name": "a slab, for the crystal as relaxed in r²SCAN", "program": "dft"}, "notes": ["The remaining notes are on the crystal's structure and ground state.", "A partly filled 5f shell has several states in r²SCAN, and a calculation can end in one that is up to 0.1 eV per atom above the lowest, with another gap and another ranking of the magnetic orders. In our tests, r²SCAN's volumes for metals with moments on plutonium ran from 6% too small to 10% too large.", "The ground state's moments on plutonium are the spins alone, without the orbital moments that spin–orbit coupling brings. The real moments on plutonium, and their order, may be quite different, and in many such metals they vanish.", "DFT can miss strong correlation in the 5f bands of plutonium, so the real states at the Fermi level may be quite different.", "r²SCAN can give a metal moments that are too large, or that the real one lacks, and can choose the wrong order."], "structure": {"cell": {"a": 4.521, "c": 23.063}, "sites": [["Pu", "2a", 0, 0, 0], ["Pt", "4e", 0, 0, 0.3183], ["In", "2b", 0, 0, 0.5], ["In", "4d", 0, 0.5, 0.25], ["In", "8g", 0, 0.5, 0.1094]], "relaxed_in": "r²SCAN", "starting_structure": "a calculated one from the Materials Project"}, "ground_state": {"method": "r²SCAN", "program": "dft", "energy_above_hull_meV_per_atom": 87, "magnetic_order": "antiferromagnetic"}, "notes_on_the_results": {"notes": ["The slab of (1 0 3) gave no values. A run needed more time or memory than it was given.", "The remaining notes are on the crystal's structure and ground state.", "Another structure of this formula, in space group I4/mmm too but with its atoms arranged differently, lies 73 meV per atom below the crystal."]}, "run_times": {"this_calculation": ["The learned potential PET-OMat, first guess at the structure, which DFT may not use (20 atoms): 8 s on 4 vCPUs (AMD EPYC).", "The learned potential PET-OMat, screening and relaxations of candidate slabs, 3 runs (at most 96 atoms): from 52 s (1 face) to 3.2 min (11 faces) on 16 vCPUs, summing to 5.9 min.", "r²SCAN relaxation in a fixed cell, with its SCF unconverged, 4 runs (spin-polarised, cell with vacuum): from 13 min (20 atoms, 36 k-points) to 3.4 h (60 atoms, 12 k-points) on 16 vCPUs (Intel Xeon), summing to 8.7 h.", "r²SCAN relaxation in a fixed cell, with its SCF unconverged, 4 runs (60 atoms, 16 k-points, spin-polarised, cell with vacuum): 56 min to 3.4 h each on 32 vCPUs (Intel Xeon), summing to 7.8 h.", "r²SCAN relaxation in a fixed cell (20 atoms, 36 k-points, spin-polarised, cell with vacuum, 4 steps): 53 min on 32 vCPUs (Intel Xeon).", "r²SCAN single point, with its SCF unconverged (20 atoms, 81 k-points, spin-polarised, cell with vacuum): 55 min on 16 vCPUs (Intel Xeon).", "r²SCAN single point (20 atoms, 81 k-points, spin-polarised, cell with vacuum): 87 min on 32 vCPUs (Intel Xeon).", "r²SCAN single point (20 atoms, 486 k-points, spin-polarised): 6.7 min on 16 vCPUs (Intel Xeon).", "r²SCAN relaxation in a fixed cell, out of memory, 4 runs (60 atoms, spin-polarised, cell with vacuum): from 4 s (12 k-points) to 8 s (16 k-points) on 32 vCPUs (Intel Xeon), summing to 23 s.", "r²SCAN relaxation in a fixed cell, unfinished (60 atoms, 12 k-points, spin-polarised, cell with vacuum): 5.1 h on 16 vCPUs (Intel Xeon).", "Together these used 563 vCPU-hours."]}}